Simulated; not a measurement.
{"formula": "Si2(CN2)N2", "space_group": "Aea2", "property": "point defect", "of": {"defect": "Sn on C's site"}, "method": {"name": "r²SCAN supercell at one k-point, searched from several starting structures in PBEsol, corrected for its size, and set against HSE06's band edges, with the energies of the states that are stable or nearly so from a larger supercell of 168 atoms", "program": "VASP 6.6.1, with our DFT code for the band edges and the permittivity, and pydefect 0.10.1 for the correction", "known_error": "This sort of defect wasn't checked systematically, but donors' levels deeper than 0.1 eV were 0.4 eV from measured ones on average, and anion vacancies' 0.6 eV, and localised holes were up to 0.8 eV too deep; formation energies were 0.5 eV off for Schottky and Frenkel pairs, nearly all in halides, and a like calculation of neutral oxygen vacancies was 0.8 eV off; those tests had no larger supercell."}, "notes": ["Charges from +4 to −4 were calculated, in a supercell of 84 atoms whose images lie 10.9 Å apart. There, at one mean-value k-point, away from Γ, VASP relaxed 36 defect structures with PBEsol, and then, with r²SCAN, the best at each charge that the defect held. A relaxation stops, often at its first step in the second functional, once it is predicted to gain under 4 meV more in the first or 8 meV in the second, and that gain is counted. One that runs out of steps may have up to 50 meV left. The size correction (after Kumagai and Oba) uses a static permittivity of 4.9 to 8.8 by axis.", "The remaining notes are on the crystal's structure and ground state.", "The gap in r²SCAN is typically 20 to 30% too narrow, by our tests."], "caution": "Some of these results are doubtful; see the notes after them.", "values": {"host_band_gap_eV": 5.77, "stable_charges": [2, 1, 0, -1, -2], "further_charges_may_be_stable": true, "transition_levels": [{"charges": "+2/+1", "above_valence_band_eV": null, "below_conduction_band_eV": null}, {"charges": "+1/0", "above_valence_band_eV": 0.92, "below_conduction_band_eV": 4.85, "kind": "hole localised at the defect"}, {"charges": "0/-1", "above_valence_band_eV": 2.75, "below_conduction_band_eV": 3.02}, {"charges": "-1/-2", "above_valence_band_eV": 3.68, "below_conduction_band_eV": 2.1}], "formation_energy_with_fermi_level_at_valence_band_top_eV": {"+3": 3.23, "+2": 2.92, "+1": 3.4, "0": 4.32, "-1": 7.07, "-2": 10.74}, "formation_energy_with_fermi_level_in_mid_gap_eV": 4.18, "growth_for_these_energies": {"chemical_potentials_from_elements_at_0_K_eV": {"Sn": 0.0, "C": 0.0}, "in_equilibrium_with": ["the phases into which the crystal would decompose, in its place", "elemental C", "elemental Sn"]}, "unpaired_electrons": {"+2": 0, "+1": 1, "0": 0, "-1": 1, "-2": 0}, "capture_of_a_carrier": {"charge_before": 0, "captures": "electron", "zero_phonon_line_eV": 3.02, "relaxation_energy_eV": 1.47, "mean_phonon_energy_meV": 60, "huang_rhys_factor": 24.5, "classical_barrier_to_nonradiative_capture_eV": 0.41, "emission_peak_if_radiative_eV": 1.55, "emission_width_at_300_K_eV": 0.77}}, "structure": {"cell": {"a": 5.469, "b": 13.925, "c": 4.85}, "sites": [["Si", "8b", 0.0971, 0.2023, 0], ["C", "4a", 0, 0, 0.0489], ["N", "8b", 0.0286, 0.0856, 0.0551], ["N", "8b", 0.1257, 0.2281, 0.6543]], "relaxed_in": "r²SCAN", "starting_structure": "a calculated one from the Materials Project"}, "ground_state": {"method": "r²SCAN", "program": "our DFT code", "energy_above_hull_meV_per_atom": 85, "magnetic_order": "none"}, "notes_on_the_results": {"notes": ["Aligned by the mean electrostatic potential, HSE06's valence-band top lies 0.60 eV below r²SCAN's, and its conduction-band bottom 0.24 eV above r²SCAN's, whose gap is 4.93 eV with the supercell's settings. Unless it is said below, a deep level stays put while those edges move, so its depth changes by that edge's shift.", "With r²SCAN, VASP also relaxed the states that are stable or nearly so in a larger supercell, of 168 atoms whose images lie 13.9 Å apart, and corrected them likewise. That changed their energies by −0.02 eV at +3, −0.08 eV at +2, −0.13 eV at +1, −0.15 eV at +1 with the hole trapped, −0.09 eV at 0, 0.00 eV at −1, +0.09 eV at −2, −0.05 eV at −3 and −0.04 eV at −4. The results include those changes, while the structures, the relaxation that follows a capture and any other state's energy are the first cell's. Counting from the valence-band top, the first cell alone gave (+2/+1) unsettled at 0.54 eV; (+1/0) at 0.86 eV; (0/−1) at 2.66 eV; (−1/−2) at 3.59 eV; (−2/−4) at 5.40 eV. Not all of that is settled.", "The level (+2/+1) isn't settled, since if the localised hole comes out too deep, it comes out too near the valence band. The crossing (+2/0) doesn't depend on that, and lies 0.70 eV above the valence-band top. At the level (+1/0) the hole is localised on a pair of N that were 3.47 Å apart. Its energy is taken from the orbital that it empties, in the distorted cell with that orbital filled, since r²SCAN would spread it out, and moves with the valence-band top from r²SCAN to HSE06.", "At a charge of 0, it has 2 N at 1.86 Å, where C had 2 N at 1.20 Å, and lies 0.6 Å off the site, and 2 N atoms have moved 0.8 Å away from the defect's site. At a charge of −1, with one unpaired electron and 92% of the atoms' spin on one Sn and two N, it has 2 N at 1.93 Å, where C had 2 N at 1.20 Å, and lies 0.9 Å off the site. At a charge of +2, it has 2 N at 1.92 to 2.01 Å, where C had 2 N at 1.20 Å, and lies 1.7 Å off the site, and one N atom has moved 1.3 Å away from the defect's site, and two N have formed a bond of 1.57 Å. At a charge of −2, it has 2 N at 1.96 to 2.13 Å, where C had 2 N at 1.20 Å, and lies 0.8 Å off the site, and 2 N atoms have moved 0.9 to 1.2 Å away from the defect's site. At a charge of −4, it has 2 N at 2.00 to 2.03 Å and 2 C at 2.30 Å, where C had 2 N at 1.20 Å, and lies 1.5 Å off the site, and one N atom has moved 1.1 Å away from the defect's site. At a charge of +1 the defect has the localised hole. It is shared by two N, which close from 3.47 to 3.28 Å and hold 39% of its orbital each.", "By these energies the crystal can't form from N₂ at 1000 K and 1 bar (−1.03 eV for N), so, of the growths that its competing phases allow, the one that needs the least of that gas is taken, whether or not it is the best. These energies put the crystal 82 meV per atom above its competing phases of other formulas, so it is taken as level with them, which narrows the chemical potentials' range or fixes them.", "At a charge of 0 the defect can capture an electron from the conduction-band bottom, which frees 3.02 eV. The atoms then move, by 5.3 amu^½ Å in mass-weighted distance, and give 1.47 eV to phonons, so the emission peaks at 1.55 eV. Of that relaxation, 0.23 eV is the correction for the cell's size, mostly for the ions' polarisation beyond it. The motion and its forces are only those within the cell. By the forces that set off that motion, the phonons' mean energy is 60 meV, and so the Huang–Rhys factor is 25. That makes the band 0.70 eV wide at half its height in the cold, and 0.77 eV at 300 K. The two states' parabolas cross 0.41 eV up, which is the classical barrier to capture without light. Any error in HSE06's gap passes into these energies. Stiff modes rule the phonons' mean energy, so the Huang–Rhys factor is a lower bound. The electron is taken from its band's edge, though by this method it first traps itself in this crystal, by 1.38 eV, which would lower the zero-phonon line by as much. In our tests in GaN, this method's emission peaks were 0.15 to 0.9 eV too low.", "At a charge of −4, but for the move of the conduction-band bottom to HSE06's, electrons are bound hardly more deeply than in the perfect crystal, if at all, and may lie on the host. So that charge isn't counted. By this method a hole also traps itself in the perfect crystal, by 0.30 eV, so no more than the rest of its depth binds it to the defect. Whether a charge more negative than −2 is stable isn't known, since that turns on an energy that this method can't give.", "These numbers aren't settled, and are only for information. With the Fermi level at the valence-band top, the formation energy came out at 16.29 eV at a charge of −3 and 21.42 eV at −4. Counted from the valence-band top, the runs put the level (+2/+1) at 0.48 eV and the level (−2/−4) at 5.34 eV.", "With the Fermi level less than 0.40 eV below the conduction-band bottom its energy is below zero, so it would form until it had pushed the Fermi level back. No growth is in equilibrium with so unstable a crystal. Its own atoms' chemical potentials are on average 0.08 eV higher than those that are used, and one element's may be many times that, which would shift the formation energies, but not the levels. The supercell's shape and volume were held, and the strain around this Sn reaches its images, so the formation energies may be too high or too low.", "The size correction reaches 3.0 eV in the first supercell, so the energy at a charge of +3 is less sure. The charge +1 is stable by only 0.22 eV, which is within this method's error, so it may not be stable at all. An electron that might trap itself beside it wasn't sought. This Sn has no valence electron left to give once the defect's charge is 0, so at +2 the further holes are on the host's atoms. Only the nearest neighbours are listed, so longer bonds may be left out. HSE06 often makes so wide a gap too narrow, by a few tenths of an eV or, in the widest, by over 2 eV, so levels may lie further from one edge or both than is given, and one just inside the true gap may be missed. The edges' error also passes into the formation energies of charged states, and of those with a shallow or localised carrier.", "This defect has no settled list of stable charges in HSE06 or DD-RSH-CAM, so the functionals aren't compared on those, or on whether it has donor or acceptor levels. Of the levels that can be compared, (+1/0) differs most: r²SCAN and DD-RSH-CAM put it 16% and 24% of the way up their gaps, and differ by 8% of the gap. Levels that aren't settled in r²SCAN, HSE06 or DD-RSH-CAM are left out of this comparison, and the functionals may differ more on those. These results aren't independent: each hybrid starts from r²SCAN's structures and spins and tries no other charge, and r²SCAN takes HSE06's band edges.", "Across a series of dopants on C's site in this crystal, r²SCAN, HSE06 and DD-RSH-CAM only partly agree on the trend of the levels that all three give as values. Among 9 dopants, 21 pairs of those levels have the same charges and lie at least 5% of the gap apart in some functional, and all three put 16 of these pairs in the same order. That leaves out any level that one of them doesn't settle, on which they may agree less. On whether a dopant can turn positive, negative, both or neither anywhere in the gap, they agree for 4 of the 6 whose stable charges all three give."]}, "run_times": {"this_property": ["Our DFT code, r²SCAN single point (14 atoms, 75 k-points): 8 s on 4 vCPUs (AMD EPYC).", "Our DFT code, HSE06 single point with band energies (14 atoms, 36 k-points, bands at 5 k-points): 26 s on 16 vCPUs (AMD EPYC).", "Our DFT code, r²SCAN single point with band energies (14 atoms, 144 k-points, bands at 4 k-points): 12 s on 4 vCPUs (AMD EPYC).", "Our DFT code, r²SCAN DFPT Γ-point phonons, permittivity and Born charges with their ground state (14 atoms, 75 k-points, further k-points of its own for the field's response): 12 s on 16 vCPUs (AMD EPYC).", "pydefect, finite-size charge corrections, 53 runs: 1 to 5 s each on 4 vCPUs (AMD EPYC), summing to 2.3 min.", "Its runs, timed or not, include those on the perfect crystal, and any on an element, but not those behind its hull of competing phases."]}}